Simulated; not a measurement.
{"material": "Li2AuSn", "space_group": "F-43m (216)", "method": "Plane-wave PAW DFT in our DFT code, on a perfect, fully ordered crystal, which may really be disordered, or stable only at another pressure or temperature. The main method, r²SCAN, relaxed it at 0 K within its space group, and searched its primitive cell for a lower electronic or magnetic state. Its Fermi surface is in r²SCAN, PBEsol, LAK (the meta-GGA of Lebeda, Aschebrock and Kümmel), HSE06 and r²SCAN with spin–orbit coupling, all from that structure and any moments, with no further search. Spin–orbit coupling is left out unless it's named. The interpolated bands were cut into sheets at a row of energies, for a thermal mean at 295 K, and Chambers's formula was summed over the electrons' semiclassical orbits on them, without magnetic breakdown. Except in any section on phonons, the scattering isn't calculated. Every state is assumed to have either the same mean free path λ or the same relaxation time, whose size then cancels from the weak-field Hall coefficient.", "definitions": "The Hall tensor R is that of E = (R B) × J, and is negative for electrons. Its mean is a third of its trace. The Hall density is 1/|eR|, from that mean, and counts the carriers only for a single round pocket. ρλ is the resistivity times an equal path, and its mean is that of the mean conductivity. The Hall mobility is the size of the mean R over the mean resistivity, so in an anisotropic metal it mixes directions. It's left out where the anisotropy is extreme, or puts it above the mobility for every choice of axes. The ballistic conductance is per area of the named plane. x lies along a, y in the plane of a and b, and z at right angles to both.", "tests": "Our tests, as shares of a Hall tensor's largest component (or of 0.5e-10 m³/C, if that is more), for assumed scattering: in the main method, finer meshes and sheets moved about 4,000 metals' tensors at 0 K by a median 0.3%, about one in 100 by over 10%, and the worst by 56%. Our own sum over the triangles stands in for the orbits where the usual sheets failed, where ρλ differs over tenfold between directions, or where the tensors at 0 and 295 K lie very far apart. In PBEsol, VASP with BoltzTraP2 repeated 131 cells of up to 8 atoms within a median 2.5% for equal paths and 5% for equal times, though a tenth were over about 20% off, and the worst 73%. The finer settings moved the mean transverse magnetoresistance at 100 T nm by a median 0.3% of itself and up to 20%, where it's over 0.001%. HSE06's k-mesh is twice as coarse as the others', and neither it nor the phonons' meshes were tested.", "lab_check": "Our Hall coefficients missed their lab check, which was fixed beforehand for equal paths. In 15 nonmagnetic compounds at room temperature, two of them silicides and none an aluminide, the main method's differed from the measured ones by a median 59%, with one sign wrong, and 5 of 14 elements' signs were wrong too. For equal times the compounds' differed by 57%, with no sign wrong. With the phonons' own scattering they differed by 39%, with no sign wrong, in the 14 that gave a value. Most of the measurements are of films or were read off figures, and three doubtful ones were left out. Other studies of three of our worst misses, which we looked for only afterwards, differ from those used by up to tenfold and lie nearer to ours, so these figures may overstate our errors up to twofold.", "series": ["Crystals in F-43m with 1+1 Li, 1 Sn and 1 X in the primitive cell: Hall coefficients", "Crystals in F-43m with 1 Au, 1+1 Li and 1 X in the primitive cell: Hall coefficients"], "with_the_phonons'_scattering": {"method": "The linearised Boltzmann equation was solved at 295 K, at each functional's own 0 K lattice and without spin–orbit coupling, with harmonic phonons and their couplings from density-functional perturbation theory. It leaves out thermal expansion, anharmonicity, defects and all other scattering. The mean free path is ρλ over the resistivity, averaged over three axes.", "by_method": {"r²SCAN": {"Hall_coefficient_1e-10_m3_C": 2.29, "resistivity_uohm_cm": 10.1, "mean_free_path_nm": 11.8, "Hall_mobility_cm2_V_s": 23.0, "cell_lengths_A": [6.478, 6.478, 6.478]}, "PBEsol": {"Hall_coefficient_1e-10_m3_C": 2.25, "resistivity_uohm_cm": 9.77, "mean_free_path_nm": 12.1, "Hall_mobility_cm2_V_s": 23.0, "cell_lengths_A": [6.438, 6.438, 6.438]}, "RPBE": {"Hall_coefficient_1e-10_m3_C": 2.38, "resistivity_uohm_cm": 13.1, "mean_free_path_nm": 9.5, "Hall_mobility_cm2_V_s": 18.0, "cell_lengths_A": [6.613, 6.613, 6.613]}}, "the_resistivity's_lab_check": "This method missed its lab check. At room temperature the main method differed from the measured phonon-limited resistivities of 10 compounds by a factor of 1.6 on average (7 too low). Studies of one compound can differ by 70%. It differed from 16 less certain values, most of which include defects' resistance, by a factor of 1.9 on average (15 too low)."}, "Hall_coefficient_at_295_K_for_assumed_scattering_1e-10_m3_C": {"r²SCAN": {"equal_mean_free_paths": 2.29, "equal_relaxation_times": 2.22}, "PBEsol": {"equal_mean_free_paths": 2.25, "equal_relaxation_times": 2.23}, "LAK": {"equal_mean_free_paths": 2.32, "equal_relaxation_times": 2.21}, "HSE06": {"equal_mean_free_paths": 2.31, "equal_relaxation_times": 2.18}, "r²SCAN with spin–orbit coupling": {"equal_mean_free_paths": 2.49, "equal_relaxation_times": 2.28}}, "its_mean_for_equal_paths": {"sign": "All 5 methods with a value have it positive, though they share that assumption.", "range_across_methods_1e-10_m3_C": 0.24, "as_percent_of_their_mean_size": 10.0}, "from_that_mean": {"r²SCAN": {"sign": "as of holes", "Hall_density_1e22_per_cm3": 2.72, "Hall_density_per_atom": 0.463, "Hall_mobility_for_each_nm_of_path_cm2_V_s": 1.92}, "PBEsol": {"sign": "as of holes", "Hall_density_1e22_per_cm3": 2.77, "Hall_density_per_atom": 0.471, "Hall_mobility_for_each_nm_of_path_cm2_V_s": 1.88}, "LAK": {"sign": "as of holes", "Hall_density_1e22_per_cm3": 2.69, "Hall_density_per_atom": 0.457, "Hall_mobility_for_each_nm_of_path_cm2_V_s": 1.94}, "HSE06": {"sign": "as of holes", "Hall_density_1e22_per_cm3": 2.7, "Hall_density_per_atom": 0.459, "Hall_mobility_for_each_nm_of_path_cm2_V_s": 1.93}, "r²SCAN with spin–orbit coupling": {"sign": "as of holes", "Hall_density_1e22_per_cm3": 2.5, "Hall_density_per_atom": 0.425, "Hall_mobility_for_each_nm_of_path_cm2_V_s": 2.01}}, "by_band_in_r²SCAN_for_equal_paths": {"about": "The bands near the Fermi level, upwards in energy, but for those with next to no part. Two that a screw axis sticks together on a face of the zone count as one.", "bands": [{"percent_of_the_conductivity": 7.6, "part_of_the_mean_Hall_coefficient_1e-10_m3_C": 0.514}, {"percent_of_the_conductivity": 37.9, "part_of_the_mean_Hall_coefficient_1e-10_m3_C": 1.39}, {"percent_of_the_conductivity": 54.5, "part_of_the_mean_Hall_coefficient_1e-10_m3_C": 0.386}]}, "magnetoresistance": {"about": "The rise of the resistivity in a field, in % and to no finer than 0.001, for equal paths. It depends only on the field times the path. A mean is over fields and currents along x, y and z. These values have no lab check.", "transverse_mean": {"r²SCAN": {"100 T nm": 0.67, "1000 T nm": 22.0}, "PBEsol": {"100 T nm": 0.7, "1000 T nm": 22.0}, "LAK": {"100 T nm": 0.65, "1000 T nm": 22.0}, "HSE06": {"100 T nm": 0.65, "1000 T nm": 22.0}, "r²SCAN with spin–orbit coupling": {"100 T nm": 0.51, "1000 T nm": 21.0}}, "longitudinal_mean": {"r²SCAN": {"100 T nm": 0.7, "1000 T nm": 18.0}, "PBEsol": {"100 T nm": 0.74, "1000 T nm": 18.0}, "LAK": {"100 T nm": 0.65, "1000 T nm": 18.0}, "HSE06": {"100 T nm": 0.66, "1000 T nm": 18.0}, "r²SCAN with spin–orbit coupling": {"100 T nm": 0.5, "1000 T nm": 17.0}}}, "Fermi_surface": {"r²SCAN": {"rho_lambda_1e-16_ohm_m2": 12.0, "mean_speed_1e5_m_s": 11.4, "ballistic_conductance_1e15_S_m2": {"(001)": 0.626, "(110)": 0.621, "(111)": 0.634}}, "PBEsol": {"rho_lambda_1e-16_ohm_m2": 12.0, "mean_speed_1e5_m_s": 10.9, "ballistic_conductance_1e15_S_m2": {"(001)": 0.628, "(110)": 0.621, "(111)": 0.633}}, "LAK": {"rho_lambda_1e-16_ohm_m2": 12.0, "mean_speed_1e5_m_s": 11.7, "ballistic_conductance_1e15_S_m2": {"(001)": 0.626, "(110)": 0.621, "(111)": 0.635}}, "HSE06": {"rho_lambda_1e-16_ohm_m2": 11.9, "mean_speed_1e5_m_s": 12.5, "ballistic_conductance_1e15_S_m2": {"(001)": 0.627, "(110)": 0.622, "(111)": 0.636}}, "r²SCAN with spin–orbit coupling": {"rho_lambda_1e-16_ohm_m2": 12.4, "mean_speed_1e5_m_s": 10.8, "ballistic_conductance_1e15_S_m2": {"(001)": 0.596, "(110)": 0.599, "(111)": 0.616}}}, "at_0_K": {"Hall_coefficient_1e-10_m3_C": {"r²SCAN": {"equal_mean_free_paths": 2.29, "equal_relaxation_times": 2.22}}, "largest_change_of_a_component_with_finer_meshes_and_sheets_in_r²SCAN": {"equal_mean_free_paths": {"1e-10_m3_C": 0.002, "percent_of_the_largest_component": 0.1}, "equal_relaxation_times": {"1e-10_m3_C": 0.001, "percent_of_the_largest_component": 0.0}}}, "copper_calculated_likewise": {"Hall_coefficient_at_295_K_1e-10_m3_C": {"with_the_phonons'_scattering": {"r²SCAN": -0.399, "PBEsol": -0.389, "RPBE": -0.477}, "equal_mean_free_paths": {"r²SCAN": -0.357, "PBEsol": -0.358, "LAK": -0.35, "HSE06": -0.375}, "equal_relaxation_times": {"r²SCAN": -0.452, "PBEsol": -0.453, "LAK": -0.444, "HSE06": -0.472}}, "transverse_magnetoresistance_at_100_T_nm_percent": {"r²SCAN": 0.027, "PBEsol": 0.027, "LAK": 0.027, "HSE06": 0.028}}, "structure_in_r²SCAN": {"conventional_cell": {"lengths_A": [6.478, 6.478, 6.478], "angles_deg": [90.0, 90.0, 90.0]}, "primitive_vectors_A": [[0.0, 3.239, 3.239], [3.239, 0.0, 3.239], [3.239, 3.239, 0.0]], "fractional_sites": [["Li", 0.0, 0.0, 0.0], ["Li", 0.25, 0.25, 0.25], ["Au", 0.5, 0.5, 0.5], ["Sn", 0.75, 0.75, 0.75]]}, "run_times": ["r²SCAN relaxation of the crystal, with a search for lower electronic states, in our DFT code (4 atoms): 84 s on 32 vCPUs (Intel Xeon).", "r²SCAN Fermi sheets at 295 K, with their orbits in a magnetic field, in our DFT code (4 atoms): 248 s on 16 vCPUs (AMD EPYC 9755).", "r²SCAN Fermi sheets at 0 K, with their orbits in a magnetic field, in our DFT code, 2 runs (4 atoms): 11 to 32 s each on 16 vCPUs (AMD EPYC, AMD EPYC 9755).", "PBEsol Fermi sheets at 295 K, with their orbits in a magnetic field, in our DFT code (4 atoms): 189 s on 16 vCPUs (Intel Xeon).", "LAK Fermi sheets at 295 K, with their orbits in a magnetic field, in our DFT code (4 atoms): 66 s on 16 vCPUs (AMD EPYC).", "HSE06 Fermi sheets at 295 K, with their orbits in a magnetic field, in our DFT code (4 atoms): 180 s on 16 vCPUs (Intel Xeon).", "r²SCAN with spin–orbit coupling Fermi sheets at 295 K, with their orbits in a magnetic field, in our DFT code (4 atoms): 133 s on 16 vCPUs (AMD EPYC 9755).", "r²SCAN phonons and their Hall coefficient, in our DFT code (4 atoms): 296 s on 32 vCPUs (AMD EPYC).", "PBEsol relaxation of the crystal, with a search for lower electronic states, in our DFT code (4 atoms): 21 s on 32 vCPUs (AMD EPYC 9755).", "PBEsol phonons and their Hall coefficient, in our DFT code (4 atoms): 275 s on 32 vCPUs (Intel Xeon).", "RPBE relaxation of the crystal, with a search for lower electronic states, in our DFT code (4 atoms): 40 s on 32 vCPUs (Intel Xeon).", "RPBE phonons and their Hall coefficient, in our DFT code (4 atoms): 188 s on 32 vCPUs (AMD EPYC)."]}